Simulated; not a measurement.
{"formula": "Ba4ZnTiTa2O12", "space_group": "P4/mmm", "property": "dielectric response", "method": {"name": "r²SCAN perturbation theory, at 0 K", "program": "dft"}, "notes": ["The indices and the reflectance, at normal incidence, hold well below the gap and above the vibrations, and the polarisability is by Clausius and Mossotti's relation. A single permittivity is a mean over directions, and the single index and the reflectance follow from the mean electronic permittivity. The principal indices are listed lowest first, and the birefringence is their spread.", "Tensors have x along a and y in the plane of a and b, and a Born tensor is that of the atom at its site's listed position, with a row for each direction of the field. An element's sites are numbered in the structure's order.", "The listed frequencies are harmonic, at Γ and transverse, with each degenerate set given once, and a negative one is imaginary. Stability away from Γ wasn't calculated.", "The values leave out spin–orbit coupling.", "The remaining notes are on the crystal's structure and ground state.", "The gap in r²SCAN is typically 20 to 30% too narrow, by our tests."], "caution": "Some of these results are doubtful; see the notes after them.", "structure": {"cell": {"a": 5.744, "c": 8.15}, "sites": [["Ba", "4i", 0, 0.5, 0.2412], ["Zn", "1a", 0, 0, 0], ["Ti", "1d", 0.5, 0.5, 0.5], ["Ta", "1b", 0, 0, 0.5], ["Ta", "1c", 0.5, 0.5, 0], ["O", "2g", 0, 0, 0.2627], ["O", "2h", 0.5, 0.5, 0.2555], ["O", "4j", 0.2591, 0.2591, 0], ["O", "4k", 0.2522, 0.2522, 0.5]], "relaxed_in": "r²SCAN", "starting_structure": "a calculated one from the Materials Project"}, "values": {"static_permittivity": null, "electronic_permittivity": 4.95, "ionic_permittivity": null, "refractive_index": 2.22, "principal_refractive_indices": [2.222, 2.225, 2.225], "birefringence": 0.003, "reflectance_below_the_gap": 0.144, "electronic_polarisability_Å3_per_formula_unit": 36.5, "static_permittivity_tensor": null, "electronic_permittivity_tensor": [[4.95, 0, 0], [0, 4.95, 0], [0, 0, 4.94]], "born_charges_e": [{"site": "Ba", "mean": 2.78, "tensor": [[3.02, 0, 0], [0, 2.51, 0], [0, 0, 2.81]]}, {"site": "Zn", "mean": 2.95, "tensor": [[2.94, 0, 0], [0, 2.94, 0], [0, 0, 2.97]]}, {"site": "Ti", "mean": 6.87, "tensor": [[6.91, 0, 0], [0, 6.91, 0], [0, 0, 6.78]]}, {"site": "Ta1", "mean": 7.39, "tensor": [[7.97, 0, 0], [0, 7.97, 0], [0, 0, 6.24]]}, {"site": "Ta2", "mean": 6.75, "tensor": [[6.29, 0, 0], [0, 6.29, 0], [0, 0, 7.67]]}, {"site": "O1", "mean": -2.76, "tensor": [[-2.2, 0, 0], [0, -2.2, 0], [0, 0, -3.89]]}, {"site": "O2", "mean": -3.05, "tensor": [[-1.85, 0, 0], [0, -1.85, 0], [0, 0, -5.46]]}, {"site": "O3", "mean": -2.74, "tensor": [[-2.94, -0.9, 0], [-0.9, -2.94, 0], [0, 0, -2.34]]}, {"site": "O4", "mean": -3.13, "tensor": [[-3.83, -1.84, 0], [-1.84, -3.83, 0], [0, 0, -1.71]]}], "infrared_active_frequencies_cm-1": [-161, -130, 93, 133, 137, 144, 154, 187, 197, 247, 275, 292, 300, 372, 432, 470, 473, 571, 592], "permittivity_that_each_adds": null, "other_optical_frequencies_cm-1": [99, 99, 124, 126, 147, 149, 150, 172, 243, 292, 319, 350, 418, 422, 431, 462, 507, 566, 711, 773, 805], "highest_polar_longitudinal_frequency_cm-1": 699}, "ground_state": {"method": "r²SCAN", "program": "dft", "energy_above_hull_meV_per_atom": 18, "magnetic_order": "none"}, "notes_on_the_results": {"notes": ["The static permittivity is too unsure to count as a result. A vibration at Γ is imaginary, at 161i cm⁻¹, so in r²SCAN the crystal would distort, unless zero-point motion or heat holds it. The ions' response holds only at a minimum. Moving the atoms along the vibration at 161i cm⁻¹ would lower the space group to Amm2 or Pmm2, or further, depending on how its components are combined. From the electrons and the real vibrations alone, the static permittivity would be 19.8 in the plane of a and b and 24.5 along c, with a mean of 21.4. That leaves out a polar vibration that came out imaginary or at zero, so a real crystal's value may be far higher for a field along that vibration's dipole.", "The lowest optical vibration's kinetic energy is 52% O, 25% Ti and 22% Ta, and the highest one's 100% O.", "By site, the lowest vibration's kinetic energy is 36% O4, 25% Ti, 22% Ta1 and 14% O1.", "The structure's symmetry forbids piezoelectricity.", "The remaining notes are on the crystal's structure and ground state.", "Another structure of this formula, one from the Materials Project in space group I4_1/amd, lies 10 meV per atom below the crystal."], "on_the_method": {"known_error": "In our tests against measurements, in r²SCAN, electronic permittivities under 5, in transition metals' compounds, were typically 10% off (4 crystals)."}}, "run_times": {"this_property": ["r²SCAN DFPT Γ-point phonons, permittivity and Born charges with their ground state (20 atoms, 64 k-points, further k-points of its own for the field's response): 3.1 min on 4 vCPUs (Intel Xeon 6975P-C)."]}}